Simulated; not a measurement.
{"formula": "Ca4Al2Si2O11", "space_group": "C2", "property": "point defect", "of": {"defect": "interstitial H"}, "method": {"name": "HSE06 supercell at one k-point, with the atoms held where r²SCAN left them after a search in PBEsol, and corrected for its size", "program": "VASP 6.6.1, with our DFT code for the band gap and the permittivities, and pydefect 0.10.1 for the correction", "known_error": "Hydrogen's levels were 0.09 eV from measured ones on average in eight semiconductors, though in wide gaps it came out deep where a shallow state is also seen."}, "notes": ["Charges from +1 to −1 were calculated, in a supercell of 76 atoms whose images lie 10.4 Å apart. There, at one mean-value k-point, away from Γ, VASP relaxed eleven defect structures with PBEsol, and then, with r²SCAN, the best at each charge that the defect held. A relaxation stops, often at its first step in the second functional, once it is predicted to gain under 4 meV more in the first or 8 meV in the second, and that gain is counted. One that runs out of steps may have up to 50 meV left. The size correction (after Kumagai and Oba) uses a static permittivity of 11.6 to 19.1 by axis.", "Only its likeliest places were calculated, so a lower one may have been missed. Only the nearest neighbours are listed, so longer bonds may be left out.", "The remaining notes are on the crystal's structure and ground state.", "The gap in r²SCAN is typically 20 to 30% too narrow, by our tests."], "caution": "Some of these results are doubtful; see the notes after them.", "structure": {"cell": {"a": 9.146, "b": 5.206, "c": 9.125, "beta": 109.52}, "sites": [["Ca", "2a", 0, 0, 0], ["Ca", "2b", 0, 0.5685, 0.5], ["Ca", "4c", 0.2382, 0.5061, 0.2215], ["Al", "4c", 0.1277, 0.507, 0.8793], ["Si", "4c", 0.1095, 0.0157, 0.3389], ["O", "2a", 0, 0.5334, 0], ["O", "4c", 0.0163, 0.7931, 0.7535], ["O", "4c", 0.0203, 0.2893, 0.2812], ["O", "4c", 0.1662, 0.9541, 0.5193], ["O", "4c", 0.2249, 0.2251, 0.9906], ["O", "4c", 0.2483, 0.9957, 0.2622]], "relaxed_in": "r²SCAN", "starting_structure": "a calculated one from the Materials Cloud three-dimensional crystals database, as copied in the data set Massive Atomic Diversity"}, "values": {"host_band_gap_eV": 6.57, "stable_charges": [1, -1], "transition_levels": [{"charges": "+1/-1", "above_valence_band_eV": 3.92, "below_conduction_band_eV": 2.65}]}, "ground_state": {"method": "r²SCAN", "program": "our DFT code", "energy_above_hull_meV_per_atom": 34, "magnetic_order": "none"}, "notes_on_the_results": {"notes": ["VASP then ran HSE06 on three of the defect's structures and on the perfect cell, with the atoms held. Those are the states that were stable in r²SCAN or might become so, and the hybrid hasn't tested any other charge. The valence-band top is the perfect cell's highest level, moved by r²SCAN's step from its k-point to the true top, and the gap of 6.6 eV is HSE06's by our DFT code.", "As the Fermi level rises through the gap, the defect's charge goes from +1 to −1. (+1/−1) lies 3.92 eV above the valence-band top and 2.65 eV below the conduction-band bottom. It takes more than one electron at once (negative U), and there the charge 0 lies 1.58 eV higher.", "Counting from the valence-band top, the study from r²SCAN's energies, in the same gap, has (+1/−1) at 3.83 eV.", "At a charge of +1, it has 2 O at 1.11 to 1.35 Å. At a charge of −1, it has 1 Si at 1.62 Å and 2 Ca at 2.32 to 2.44 Å, and one O atom has moved 0.9 Å away from it.", "HSE06 often makes so wide a gap too narrow, by a few tenths of an eV or, in the widest, by over 2 eV, so levels may lie further from one edge or both than is given, and one just inside the true gap may be missed."]}, "run_times": {"this_property": ["Our DFT code, r²SCAN single point (19 atoms, 64 k-points): 16 s on 4 vCPUs (AMD EPYC).", "Our DFT code, HSE06 single point with band energies (19 atoms, 24 k-points, bands at 1 k-point): 52 s on 16 vCPUs (AMD EPYC).", "Our DFT code, r²SCAN single point with band energies (19 atoms, 98 k-points, bands at 4 k-points): 20 s on 4 vCPUs (AMD EPYC).", "Our DFT code, r²SCAN DFPT Γ-point phonons, permittivity and Born charges with their ground state (19 atoms, 64 k-points, further k-points of its own for the field's response): 36 s on 16 vCPUs (AMD EPYC).", "pydefect, finite-size charge corrections, 13 runs: 2 to 5 s each on 4 vCPUs, summing to 41 s.", "Its runs, timed or not, include those on the perfect crystal, and the semilocal search for the defect's structures."]}}